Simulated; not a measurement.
{"formula": "Ba6BiP2Br3", "space_group": "C2/m", "property": "relaxed structure and formation energy", "method": {"name": "r²SCAN+rVV10", "program": "dft"}, "notes": ["A learned potential took the relaxation's first steps, and DFT finished it. No distortion of lower symmetry was looked for, except any that an order of spins or orbitals brings, so the crystal may be unstable against one.", "The values with spin–orbit coupling rest on a further run, with no atom moved. All the others leave it out.", "The hull is built from a list of measured and predicted phases of these elements, in the same method. Most of those were relaxed by a learned potential and then loosely by DFT, which in a few left the potential's cell as it was.", "Without spin–orbit coupling, which lowers free atoms of Tl, Pb, Bi and Po, the cohesive energy is too high.", "A label such as Ba1 counts that element's sites, in the structure's order.", "Our list of phases has no other structure of this formula, so none was compared.", "Its two gaps alone don't show whether spin–orbit coupling has inverted the bands.", "Without spin–orbit coupling, the gap in r²SCAN+rVV10 of a compound of Pb, Bi or Po can be far wider than the real one, as it is in PbTe and Bi₂Te₃.", "With spin–orbit coupling a gap in r²SCAN+rVV10 is usually too narrow, unless the bands are inverted, so it needn't be nearer the real one than the gap without."], "values": {"formation_energy_eV_per_atom": -1.787, "energy_above_hull_meV_per_atom": 32, "cohesive_energy_eV_per_atom": 4.07, "band_gap_eV": 0.75, "gap_is_direct": false, "least_direct_gap_eV": 0.77, "density_g_per_cm3": 4.76, "volume_Å3_per_atom": 38.81, "magnetic_order": "none", "formation_energy_with_spin_orbit_eV_per_atom": -1.784, "band_gap_with_spin_orbit_eV": 0.52, "least_direct_gap_with_spin_orbit_eV": 0.56, "dimensions_of_bonding": 3, "is_polar": false, "nearest_neighbours_Å": {"Ba–P": 3.18, "Ba–Bi": 3.37, "Ba–Br": 3.41}, "neighbours": {"Ba1": "2 P at 3.22 Å, 1 Bi at 3.41 Å and 3 Br (1 at 3.41 and 2 at 3.59 Å)", "Ba2": "3 P (1 at 3.18 and 2 at 3.21 Å) and 3 Br (2 at 3.54 and 1 at 3.56 Å) [BaP₃Br₃ octahedron, angles 85 to 96°]", "Ba3": "1 P at 3.20 Å, 2 Bi at 3.37 Å and 3 Br (2 at 3.41 and 1 at 3.60 Å) [BaPBr₃, with angles of 86, 89, 92 and 178°]", "Bi": "6 Ba (4 at 3.37 and 2 at 3.41 Å) [octahedron, angles 82 to 98°]", "P": "6 Ba at 3.18 to 3.22 Å", "Br1": "6 Ba (4 at 3.41 and 2 at 3.56 Å)", "Br2": "6 Ba at 3.41 to 3.60 Å"}, "lowest_mixture_of_other_formulas": [{"formula": "Ba2PBr", "space_group": "R-3m", "share_of_atoms": 0.667, "formation_energy_eV_per_atom": -1.852, "structure_is_by_analogy": true}, {"formula": "Ba5Bi3Br", "space_group": "P6_3/mcm", "share_of_atoms": 0.25, "formation_energy_eV_per_atom": -1.485, "structure_is_from": "our own calculations"}, {"formula": "BaBr2", "space_group": "Pnma", "share_of_atoms": 0.083, "formation_energy_eV_per_atom": -2.556, "structure_is_from": "the Materials Project"}], "energy_above_that_mixture_meV_per_atom": 32}, "structure": {"cell": {"a": 20.827, "b": 4.793, "c": 9.564, "beta": 102.66}, "sites": [["Ba", "4i", 0.1669, 0, 0.1132], ["Ba", "4i", 0.1752, 0, 0.5659], ["Ba", "4i", 0.4888, 0, 0.7474], ["Bi", "2a", 0, 0, 0], ["P", "4i", 0.3314, 0, 0.6605], ["Br", "2c", 0, 0, 0.5], ["Br", "4i", 0.3341, 0, 0.1669]], "relaxed_in": "r²SCAN+rVV10", "before_relaxation": {"source": "a calculated one from the Alexandria database", "space_group": "C2/m", "cell": {"a": 21.297, "b": 4.829, "c": 9.783, "beta": 103.79}, "sites": [["Ba", "4i", 0.1664, 0, 0.1159], ["Ba", "4i", 0.1766, 0, 0.5634], ["Ba", "4i", 0.4869, 0, 0.7481], ["Bi", "2a", 0, 0, 0], ["P", "4i", 0.3311, 0, 0.6605], ["Br", "2c", 0, 0, 0.5], ["Br", "4i", 0.3327, 0, 0.1679]]}}, "notes_on_the_results": {"notes": ["Through its 2 P and 3 Br, Ba1 shares edges with 8 Ba, and corners with 9 Ba (Ba–P/Br–Ba 88 to 178°). Through its 3 P and 3 Br, Ba2 shares edges with 12 Ba, and corners with 6 Ba (Ba–P/Br–Ba 177 to 180°). Through its 1 P and 3 Br, Ba3 shares edges with 5 Ba, and corners with 10 Ba (Ba–P/Br–Ba 88 to 180°). That count leaves out Bi.", "The formation energy is relative to bcc Ba, rhombohedral Bi, black P (measured enthalpies usually start from red P or else from white P, which lies higher) and solid Br₂.", "No moments survive from a start with parallel spins.", "The band gap is indirect, from Γ to the zone-boundary point k = (1, 0, 0). The least direct gap lies at the zone-boundary point k = (1, 0, 0). Here k is in the reciprocal axes of the conventional cell."], "on_the_method": {"known_error": "On compounds with a large volume per atom in our tests, it missed measured formation enthalpies by 0.06 eV per atom and volumes by 1.7% on average. Its competing phases and elements may have used any of our builds. Put on one zero, their energies agreed within 0.13 meV per atom in nine of ten, but about one magnetic run in fifty ended in another state."}}, "run_times": {"relaxation_and_ground_state": ["The learned potential PET-MAD, first guess at the structure, which DFT may not use (12 atoms): 9 s on 4 vCPUs (Intel Xeon).", "r²SCAN+rVV10 single point, 2 runs (12 atoms): 18 s (36 k-points) and 31 s (24 k-points, spin-polarised) on 4 vCPUs (Intel Xeon).", "r²SCAN+rVV10 relaxation, 2 runs (12 atoms): 12 s (36 k-points, 7 steps) and 14 s (96 k-points, 2 steps) on 16 vCPUs.", "r²SCAN+rVV10 single point with band energies, 3 runs (12 atoms, 60 k-points): from 10 s (bands at 15 k-points) to 22 s (bands at 102 k-points) on 16 vCPUs (Intel Xeon), summing to 46 s.", "r²SCAN+rVV10+SOC single point with band energies, 2 runs (12 atoms, 36 k-points): 12 s (bands at 10 k-points) and 25 s (with a search for the band edges over many further k-points) on 16 vCPUs.", "Together these used 33 vCPU-minutes."]}}